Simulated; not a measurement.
{"fragment": "CHC(C)N", "formula": "C3HN", "face": "CoSi₂(110)", "about": "Part of a network of reactions for the thermal atomic layer deposition of CoSi2 on itself. The slab was cut from the crystal at rev-vdW-DF2's lattice (a = 5.349 Å), and is 7.6 Å thick, with its lowest 60% of atoms held and Co and Si outermost. In rev-vdW-DF2 its surface energy is 16% above that of the lowest face that was tried, (111), at chemical potentials midway between those of the film's equilibria with its two neighbouring solids. In rev-vdW-DF2's tests of this slab with Cl, CO and an adatom, a finer k-mesh than the energies' moved an energy of adsorption by up to 0.03 eV (1.8%), a wider cell (where the site was the same) by 0.02 eV (1.3%), and more held layers by 0.03 eV (1.8%), where the percentages are of those energies' mean size.", "method": "Plane-wave PAW DFT. rev-vdW-DF2 made the structures and vibrations, from starts that learned potentials proposed, and r²SCAN+rVV10, optB88-vdW and RPBE are single points on those structures. optB88-vdW is close kin to rev-vdW-DF2, so their agreement shows little, and RPBE has no dispersion, so it binds large fragments too weakly. A star marks what is adsorbed. Each fragment is alone in its cell on a clean face, where a film that grows is crowded and rough. Energies are electronic, with no zero-point energy unless they say so. The slab is Co30Si60, with its lowest 54 atoms held, in a cell of 1.21 nm² by 22.5 Å, with a dipole correction. Its k-mesh is 2×2 shifted for structures and 3×3 shifted for energies, which are extrapolated from a Gaussian smearing of 0.2 eV. Each energy had a search for lower electronic states. rev-vdW-DF2's also tested for a magnet, and the other methods have spin only where it found one. Free molecules and solids were relaxed in rev-vdW-DF2 too, in cells and meshes of their own, and each method has one cutoff for them and the slab. Atoms count as bonded within 1.22 times the sum of their covalent radii plus 0.1 Å, and hollows of different stacking aren't told apart. Wavenumbers are with the slab held still, so by the reduced mass the stretch of a bond to one of its atoms is too low, by up to about half where that atom is much the lighter.", "search": "The learned potential PET-MAD relaxed 112 starts, which were made by docking it at random sites. It then tried 64 changes to the lowest. Another learned potential relaxed 144 more starts. DFT relaxed 3 of the proposed structures.", "known_errors": ["Against 9 binding energies of H, O and small molecules on Ru, Rh and Ir, derived from measurements, the mean absolute error was 0.33 eV (29% of the mean size) in rev-vdW-DF2, 0.49 (43%) in r²SCAN+rVV10, 0.33 (29%) in optB88-vdW and 0.29 (25%) in RPBE. In rev-vdW-DF2, all of them were too strong. RPBE's error is mostly that of NH₃ and two alkanes, which it binds too weakly or not at all. In rev-vdW-DF2, 7 differences between them of over 0.2 eV (0.61 on average) were 25% off, and 100% had the right sign. So rev-vdW-DF2 missed our pass mark (0.2 eV and 25%, with differences under 50% off and 85% right in sign). Trends between faces are barely tested. No measured case had a halogen, a precursor or a large ligand, or was on Mo or a compound.", "A random 75 early fragments were searched again, about three times as hard and from another seed. In rev-vdW-DF2 that found a state over 0.1 eV lower (3% of a mean formation energy) in 6 of them, by at most 0.8 eV. The larger ones among them had had about 50 to 65 starts on PET-MAD, where later ones have 112."], "first_starts_that_became_something_else_on_PET-MAD": {"cyclo[C(CH)CN]*": 10, "cyclo[C(C)CHN]*": 8, "cyclo[C(N)CCH]*": 7, "CHCCN*": 4, "others": 7}, "formation_energy_eV": {"reaction": "3 CH4(g) + NH3(g) → CHC(C)N* + 7 H2(g)", "rev-vdW-DF2": 4.01, "r²SCAN+rVV10": 4.4, "optB88-vdW": 3.93, "RPBE": 5.42, "range": "1.49 eV, 34% of their mean size (0.47 eV without RPBE)", "signs": "agree"}, "in_rev-vdW-DF2": {"bonded": "C to 2 Si; C to 1 Co and 1 Si; N to 1 Co and 1 Si", "bonds_to_the_slab_Å": {"C1–Si(s)": [1.83, 1.84], "C3–Si(s)": [1.85], "C3–Co(s)": [2.05], "N5–Si(s)": [1.77], "N5–Co(s)": [1.92]}, "own_bonds_Å": {"C1–C2": 1.44, "C2–C3": 1.48, "C3–H4": 1.1, "C2–N5": 1.34}, "bader_charge_e": -3.24, "bader_charges_e": {"C1": -1.48, "C2": 0.53, "C3": -0.88, "H4": 0.07, "N5": -1.48}, "work_function_eV": {"clean": 5.09, "with_it": 5.0}, "d_band_centre_of_the_bonded_atoms_when_clean_eV": -1.17, "largest_move_of_a_slab_atom_Å": 0.39, "wavenumbers_cm-1": "301 311 371 406 508 561 619 656 697 871 957 1060 1203 1293 2994", "poses_and_their_eV_above_it_on_the_structures_mesh": [["C to 2 Si; C to 1 Co and 1 Si; N to 1 Co and 1 Si", 0.0], ["C to 1 Co and 1 Si (×2); N to 2 Si", 0.05], ["C to 1 Co and 1 Si; C to 2 Si; N to 1 Co and 1 Si", 0.33]], "structure_Å": "C1 0.00 0.00 0.69; C2 0.49 -1.31 1.03; C3 -0.47 -2.42 1.18; H4 -0.85 -2.62 2.19; N5 1.81 -1.56 0.94; Si(s) -1.72 -0.03 0.05; Si(s) 1.28 1.12 0.02; Co(s) -2.14 -2.29 0.00; Si(s) -0.20 -3.82 -0.01; Co(s) 3.04 -0.44 -0.01; Si(s) 2.51 -2.86 -0.03"}, "run_times": ["a search for a fragment's poses with the learned potential PET-MAD (95 atoms): 963 s on 16 vCPUs (Intel Xeon).", "relaxations with a learned potential, and not DFT (95 atoms): 22 s on one shared H100.", "rev-vdW-DF2 relaxation of a slab, 4 runs (90 to 95 atoms): 25 to 91 s each on 16 vCPUs (AMD EPYC).", "rev-vdW-DF2 single point on a slab, with a search for lower electronic states, 4 runs (90 to 95 atoms): 28 to 850 s each on 16 vCPUs (AMD EPYC, Intel Xeon).", "r²SCAN+rVV10 single point on a slab, with a search for lower electronic states, 2 runs (90 to 95 atoms): 173 to 234 s each on 16 vCPUs (AMD EPYC, Intel Xeon).", "optB88-vdW single point on a slab, with a search for lower electronic states, 2 runs (90 to 95 atoms): 46 to 53 s each on 16 vCPUs (AMD EPYC, Intel Xeon).", "RPBE single point on a slab, with a search for lower electronic states, 2 runs (90 to 95 atoms): 50 to 69 s each on 16 vCPUs (Intel Xeon).", "rev-vdW-DF2 force constants of an adsorbate by finite differences in the DFT code (95 atoms): 1,476 s on 16 vCPUs (Intel Xeon)."]}